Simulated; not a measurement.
{"material": "amorphous SiO₂/largely crystalline HfO₂ with an oxide layer of 75% Al and 25% Nb", "family": "dipole layers between amorphous silica and largely crystalline hafnia", "design": {"dopant": "Nb", "codopant": "Al", "share": 75}, "added_cations_1e14_per_cm2": {"Al": 5.44, "Nb": 1.81}, "method": "Learned potentials made this structure. NEP89 quenched the two films, and PET-MAD relaxed them, and then, with every mass set to 25 u, melted the middle of the stack at 5000 K, held it at 3200 K for 4.5 ps, cooled it to 1400 K in 9 ps and then to 100 K, and relaxed it. r²SCAN at 500 eV (PAW, Γ point, dipole correction) then relaxed it for up to 12 steps, towards 0.12 eV/Å. Atoms tagged 0 stayed where the potentials put them, and those tagged 2 moved as one body. The undoped stacks' and crystalline oxides' values were calculated beforehand in the DFT code, with the same PAW files. A threshold shift is the vacuum step of a blank, which is the same stack with a layer of HfO₂, less this stack's.", "check_against_measurements": "This method missed its check: for six elements, differences between mean shifts were 0.32 V off, where 0.25 was allowed and predicting no change gives 0.44. That supports a large change's direction, and not its size. The other quantities are unchecked. Measured with Al alone, in other stacks: +40 mV for each 10¹⁴/cm² (Suarez-Segovia et al., IEEE Electron Device Letters), and +0.12 V for 0.56 nm of its oxide (Zheng et al., IEEE Transactions on Electron Devices, 2022). No measured shift was compared for Nb.", "limits": "There is no silicon channel, gate metal or fixed charge, and the layer was put at the interface by hand. The potentials have no explicit long-range electrostatics. PET-MAD's energies favour large dipoles more than r²SCAN's do, so it probably exaggerates differences between layers. The slab's free faces can set its gap. The melt's height is fixed by an assumed volume for each oxide, which the added thickness mostly repeats.", "note": "This is one small glass. Its step scatters from glass to glass by 0.6 to 1.2 V, depending on the layer, so only the mean of many is a prediction. A state's shares are as the DFT code divides it among the atoms, and another division would give other shares.", "zero_of_the_shifts": "The blank only adds HfO₂ to HfO₂, which should shift nothing, yet its vacuum step lies 0.26 ± 0.05 V from that of the stack with no layer, for an unknown cause. So the zero of these shifts is unsure by about that much, and those from the blank were mostly more negative than the measured ones.", "threshold_shift_of_all_cells_V": {"mean": 0.291, "standard_error": 0.074, "cells": 128, "mean_from_the_stack_with_no_layer": 0.556}, "r2SCAN": {"vacuum_step_hafnia_less_silica_eV": -1.473, "slab_gap_eV": 3.773, "highest_filled_state_shares": {"Si": 0.0, "O": 0.94, "Hf": 0.05, "Al": 0.0, "Nb": 0.0}, "lowest_empty_state_shares": {"Si": 0.01, "O": 0.33, "Hf": 0.07, "Al": 0.01, "Nb": 0.58}, "threshold_shift_V": 0.054, "largest_force_left_eV_per_angstrom": 0.105, "dopants": {"Al": {"effective_coordination_number": 3.92, "oxygen_bond_angstrom": 1.773, "share_of_its_oxygens_on_Si": 0.35, "share_of_its_oxygens_on_Hf": 0.55}, "Nb": {"effective_coordination_number": 4.46, "oxygen_bond_angstrom": 1.911, "share_of_its_oxygens_on_Si": 0.1, "share_of_its_oxygens_on_Hf": 0.7}}, "Si_O_Si_bridges": 44, "oxygens_on_one_Si": 9, "O_O_bonds": 0}, "structure_from_the_learned_potentials": {"cell_angstrom": [10.5, 10.5, 29.0], "elements": "Si O O Si Si Si Si O O Si Si O Si O O O O O O Si O O Si O O O O Si O Si O Si O O O O O O Si O O O Si O Si O Si Si O Si O Si Si O O Si O O O O O O O Si O Si O O O O O O O O O Hf Hf Hf O O O Hf O Hf O Hf O Hf Hf Hf O O O Hf O O Hf Hf O O Hf Hf O O O Hf O O Hf O O Hf O O O O O Hf Hf O O Hf O O Hf O O Hf Hf O O O O O O O O O O O Hf O O O Al O O Nb O O Al O O O O O O Al O Al O O O Al Nb Al", "tags": "0001100000110101011101100110010111110111010011111000110111100100101010101212122222122221221121121121212111221112112121221122122221112112112111221111111111111111111111", "positions_angstrom": [[0.76, 0.581, 6.044], [4.452, 4.374, 8.21], [8.65, 3.185, 6.933], [2.381, 3.803, 11.779], [9.972, 4.688, 10.707], [4.683, 7.5, 6.743], [5.706, 1.906, 6.136], [0.191, 9.733, 6.75], [2.17, 0.05, 5.391], [8.631, 1.666, 6.344], [8.018, 6.682, 11.021], [3.521, 7.306, 10.697], [9.533, 9.768, 7.893], [2.64, 8.518, 12.819], [4.379, 6.017, 6.13], [1.024, 4.526, 11.263], [1.183, 1.844, 6.969], [1.944, 10.43, 10.477], [9.098, 3.827, 11.746], [7.288, 0.877, 13.203], [5.341, 3.475, 5.872], [5.422, 10.104, 9.685], [3.933, 7.694, 12.202], [3.704, 10.429, 7.646], [3.813, 7.754, 8.099], [4.099, 0.468, 11.858], [9.591, 6.27, 10.82], [9.352, 4.511, 7.536], [2.787, 3.875, 6.233], [2.164, 9.475, 14.01], [4.206, 8.718, 5.753], [7.86, 4.104, 12.88], [10.113, 10.028, 9.356], [6.627, 3.27, 16.874], [0.669, 5.786, 14.464], [6.283, 0.535, 14.419], [7.197, 1.58, 5.593], [5.221, 8.666, 12.015], [3.164, 4.453, 9.184], [7.359, 5.536, 11.984], [8.646, 0.603, 7.586], [3.554, 4.248, 10.733], [1.56, 3.396, 7.18], [2.054, 3.38, 8.726], [2.791, 7.33, 9.272], [3.085, 3.938, 13.237], [9.277, 8.89, 12.62], [2.958, 1.077, 10.893], [1.424, 8.173, 9.403], [7.62, 7.162, 7.892], [9.89, 1.242, 5.35], [4.726, 0.668, 8.676], [5.381, 10.108, 11.329], [7.693, 2.404, 13.049], [8.622, 8.436, 7.889], [0.764, 9.378, 10.253], [7.325, 6.87, 9.518], [3.797, 1.615, 9.621], [4.298, 6.453, 13.099], [9.582, 4.357, 9.133], [0.354, 4.46, 6.901], [0.062, 9.035, 11.653], [4.675, 0.869, 5.416], [4.265, 4.461, 6.585], [6.711, 0.342, 11.795], [3.661, 10.243, 6.021], [2.362, 5.828, 8.923], [8.454, 5.859, 7.308], [9.784, 8.197, 13.961], [5.608, 1.663, 7.753], [6.276, 4.26, 13.746], [6.298, 7.531, 7.005], [2.405, 5.349, 19.651], [6.536, 1.633, 23.647], [2.418, 7.234, 18.063], [5.098, 1.632, 22.122], [2.137, 1.817, 14.792], [10.354, 5.127, 22.117], [6.211, 10.381, 21.835], [8.981, 5.126, 23.586], [3.685, 6.887, 21.642], [10.348, 1.631, 22.118], [9.512, 2.514, 17.544], [5.096, 8.633, 22.127], [3.683, 10.385, 21.639], [7.684, 10.38, 23.219], [8.943, 3.372, 21.634], [3.968, 6.774, 19.391], [7.686, 6.879, 23.22], [7.687, 3.376, 23.217], [8.066, 8.669, 16.291], [3.961, 2.015, 15.751], [3.725, 8.637, 23.599], [0.82, 5.87, 18.429], [7.624, 4.76, 19.167], [8.936, 6.882, 21.635], [4.234, 0.087, 19.076], [7.824, 1.399, 17.194], [1.284, 8.632, 23.646], [1.06, 3.44, 18.711], [2.434, 6.882, 23.224], [9.275, 3.264, 19.403], [6.22, 3.38, 21.826], [10.265, 1.661, 20.057], [9.048, 0.122, 18.167], [2.822, 3.28, 19.627], [0.97, 3.379, 21.826], [6.542, 5.128, 23.647], [0.565, 1.138, 18.192], [1.211, 1.075, 16.284], [5.349, 8.59, 15.69], [2.436, 3.379, 23.221], [4.015, 3.647, 18.048], [0.828, 9.602, 18.072], [0.963, 6.881, 21.833], [4.595, 8.718, 19.898], [0.961, 10.382, 21.833], [8.319, 6.479, 19.763], [2.432, 10.383, 23.223], [8.977, 8.632, 23.59], [0.169, 7.441, 16.768], [4.901, 0.071, 15.795], [3.727, 1.632, 23.596], [3.692, 3.378, 21.638], [5.994, 3.507, 18.904], [6.212, 6.882, 21.836], [1.29, 5.129, 23.647], [10.348, 8.632, 22.119], [5.103, 5.129, 22.123], [7.595, 7.856, 18.593], [4.631, 4.753, 15.486], [5.268, 6.79, 17.924], [8.933, 10.382, 21.633], [5.056, 5.066, 20.03], [4.891, 1.922, 19.902], [6.537, 8.631, 23.65], [2.494, 1.234, 19.128], [5.81, 0.485, 17.602], [1.284, 1.635, 23.648], [7.504, 2.225, 19.179], [9.389, 8.728, 17.778], [8.728, 4.396, 14.346], [3.73, 5.13, 23.592], [8.977, 1.626, 23.592], [0.345, 7.407, 15.039], [10.063, 7.388, 19.226], [8.088, 8.132, 11.823], [10.467, 4.282, 15.224], [8.794, 10.474, 13.132], [7.08, 6.032, 15.922], [3.623, 3.635, 16.352], [1.942, 3.684, 15.78], [10.231, 4.945, 16.94], [0.235, 2.533, 14.199], [3.31, 0.008, 14.467], [1.812, 8.498, 15.287], [0.967, 0.082, 13.803], [9.927, 0.926, 14.293], [3.483, 9.799, 17.338], [6.45, 4.446, 15.541], [2.121, 2.19, 11.699], [10.031, 5.133, 19.982], [8.707, 1.057, 15.485], [2.04, 8.722, 17.148], [6.534, 7.59, 16.705], [4.547, 4.878, 13.697]]}, "structure_after_r2SCAN": {"cell_angstrom": [10.5, 10.5, 29.0], "elements": "Si O O Si Si Si Si O O Si Si O Si O O O O O O Si O O Si O O O O Si O Si O Si O O O O O O Si O O O Si O Si O Si Si O Si O Si Si O O Si O O O O O O O Si O Si O O O O O O O O O Hf Hf Hf O O O Hf O Hf O Hf O Hf Hf Hf O O O Hf O O Hf Hf O O Hf Hf O O O Hf O O Hf O O Hf O O O O O Hf Hf O O Hf O O Hf O O Hf Hf O O O O O O O O O O O Hf O O O Al O O Nb O O Al O O O O O O Al O Al O O O Al Nb Al", "tags": "0001100000110101011101100110010111110111010011111000110111100100101010101212122222122221221121121121212111221112112121221122122221112112112111221111111111111111111111", "positions_angstrom": [[0.76, 0.581, 6.044], [4.452, 4.374, 8.21], [8.65, 3.185, 6.933], [2.375, 3.842, 11.747], [9.99, 4.759, 10.675], [4.683, 7.5, 6.743], [5.706, 1.906, 6.136], [0.191, 9.733, 6.75], [2.17, 0.05, 5.391], [8.631, 1.666, 6.344], [8.042, 6.76, 10.982], [3.517, 7.374, 10.661], [9.533, 9.768, 7.893], [2.669, 8.658, 12.739], [4.379, 6.017, 6.13], [1.04, 4.584, 11.227], [1.183, 1.844, 6.969], [1.959, 10.466, 10.424], [9.136, 3.938, 11.747], [7.329, 0.978, 13.146], [5.341, 3.475, 5.872], [5.436, 10.113, 9.672], [3.931, 7.777, 12.155], [3.704, 10.429, 7.646], [3.813, 7.754, 8.099], [4.114, 0.505, 11.823], [9.612, 6.345, 10.749], [9.352, 4.511, 7.536], [2.787, 3.875, 6.233], [2.184, 9.656, 13.893], [4.206, 8.718, 5.753], [7.864, 4.195, 12.832], [10.111, 10.061, 9.347], [6.654, 3.48, 16.726], [0.62, 5.899, 14.374], [6.331, 0.696, 14.379], [7.197, 1.58, 5.593], [5.251, 8.706, 11.993], [3.16, 4.467, 9.172], [7.391, 5.632, 11.952], [8.646, 0.603, 7.586], [3.564, 4.272, 10.719], [1.56, 3.396, 7.18], [2.054, 3.38, 8.726], [2.777, 7.347, 9.251], [3.072, 3.964, 13.214], [9.292, 8.99, 12.555], [2.969, 1.104, 10.862], [1.416, 8.201, 9.352], [7.62, 7.162, 7.892], [9.89, 1.242, 5.35], [4.726, 0.668, 8.676], [5.403, 10.15, 11.311], [7.714, 2.498, 12.943], [8.622, 8.436, 7.889], [0.781, 9.41, 10.214], [7.309, 6.894, 9.502], [3.808, 1.645, 9.597], [4.236, 6.512, 13.032], [9.582, 4.357, 9.133], [0.354, 4.46, 6.901], [0.105, 9.065, 11.621], [4.675, 0.869, 5.416], [4.265, 4.461, 6.585], [6.718, 0.406, 11.766], [3.661, 10.243, 6.021], [2.349, 5.838, 8.923], [8.454, 5.859, 7.308], [9.773, 8.315, 13.907], [5.608, 1.663, 7.753], [6.25, 4.328, 13.626], [6.298, 7.531, 7.005], [2.433, 5.61, 19.499], [6.555, 1.909, 23.451], [2.446, 7.494, 17.917], [5.117, 1.908, 21.926], [2.171, 2.029, 14.605], [10.373, 5.403, 21.921], [6.23, 10.657, 21.639], [9.0, 5.402, 23.39], [3.704, 7.163, 21.446], [10.367, 1.908, 21.922], [9.554, 2.727, 17.316], [5.115, 8.909, 21.931], [3.702, 10.661, 21.443], [7.703, 10.656, 23.023], [8.962, 3.648, 21.438], [3.997, 7.032, 19.211], [7.705, 7.156, 23.024], [7.706, 3.653, 23.021], [8.071, 8.911, 16.106], [3.966, 2.231, 15.612], [3.744, 8.913, 23.403], [0.837, 6.138, 18.284], [7.66, 5.012, 18.965], [8.956, 7.158, 21.439], [4.252, 0.345, 18.947], [7.846, 1.602, 17.025], [1.303, 8.908, 23.45], [1.07, 3.733, 18.532], [2.453, 7.158, 23.028], [9.323, 3.54, 19.169], [6.238, 3.656, 21.63], [10.296, 1.943, 19.86], [9.058, 0.35, 18.018], [2.81, 3.551, 19.466], [0.989, 3.656, 21.63], [6.561, 5.404, 23.451], [0.592, 1.351, 18.013], [1.255, 1.284, 16.116], [5.328, 8.808, 15.547], [2.454, 3.656, 23.025], [4.034, 3.874, 17.91], [0.834, 9.83, 17.896], [0.982, 7.158, 21.637], [4.634, 8.968, 19.731], [0.98, 10.659, 21.637], [8.322, 6.737, 19.582], [2.45, 10.659, 23.027], [8.996, 8.908, 23.394], [0.197, 7.63, 16.653], [4.888, 0.288, 15.698], [3.746, 1.908, 23.4], [3.711, 3.654, 21.442], [6.033, 3.745, 18.745], [6.23, 7.159, 21.64], [1.309, 5.405, 23.451], [10.367, 8.908, 21.923], [5.122, 5.405, 21.927], [7.603, 8.088, 18.386], [4.653, 4.93, 15.377], [5.289, 7.023, 17.747], [8.952, 10.658, 21.437], [5.094, 5.33, 19.846], [4.937, 2.162, 19.743], [6.556, 8.907, 23.454], [2.508, 1.496, 18.961], [5.829, 0.711, 17.479], [1.303, 1.911, 23.452], [7.562, 2.477, 18.991], [9.394, 8.964, 17.59], [8.664, 4.485, 14.337], [3.749, 5.407, 23.396], [8.996, 1.903, 23.396], [0.385, 7.54, 14.932], [10.061, 7.666, 19.079], [8.114, 8.222, 11.75], [10.438, 4.415, 15.199], [8.829, 10.582, 13.024], [7.068, 6.258, 15.708], [3.614, 3.838, 16.229], [1.916, 3.883, 15.697], [10.152, 5.181, 16.868], [0.256, 2.724, 14.054], [3.318, 0.195, 14.354], [1.822, 8.686, 15.17], [0.99, 0.252, 13.652], [9.966, 1.112, 14.125], [3.492, 10.046, 17.214], [6.487, 4.639, 15.394], [2.141, 2.224, 11.679], [10.045, 5.407, 19.811], [8.762, 1.219, 15.328], [2.068, 8.966, 17.003], [6.547, 7.811, 16.516], [4.54, 4.948, 13.606]]}, "run_times": ["melt and quench of 2 cells with the learned potential PET-MAD, 64 runs (166 atoms): 2,433 to 7,485 s each on 4 vCPUs (AMD EPYC, Intel Xeon).", "r²SCAN relaxation, 128 runs (166 atoms): 93 to 1,123 s each on 16 vCPUs (AMD EPYC, Intel Xeon).", "HSE06 single point, 4 runs (166 atoms): 483 to 681 s each on 16 vCPUs (AMD EPYC)."]}